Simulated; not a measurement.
{"formula": "CuSbF7", "space_group": "Imma", "property": "band gap and magnetic moments under pressure", "method": {"name": "r²SCAN, from cells of slightly less and more volume with the shape and atoms relaxed, at 0 K", "program": "dft", "known_error": "In our tests of r²SCAN on nine mostly stiff crystals without moments, the gap's dE/d ln V was on average 1.0 eV from the measured one and its dE/dP 7 meV per GPa, though a soft crystal's error per GPa can be many times that, and those tests say nothing of a magnet's slopes."}, "notes": ["The slopes leave out spin–orbit coupling, which can change them.", "The remaining notes are on the crystal's structure and ground state.", "r²SCAN can choose the wrong magnetic order, or give one to a crystal that really has none."], "caution": "Some of these results are doubtful; see the notes after them.", "structure": {"cell": {"a": 7.037, "b": 11.233, "c": 7.137}, "sites": [["Cu", "4c", 0.25, 0.25, 0.25], ["Sb", "4a", 0, 0, 0], ["F", "4e", 0, 0.25, 0.3262], ["F", "8h", 0, 0.0389, 0.7464], ["F", "16j", 0.1912, 0.1182, 0.0459]], "relaxed_in": "r²SCAN", "starting_structure": "a guess, made by putting other elements into another crystal's structure, and relaxing or resizing it with learned potentials"}, "values": {"gap_slope_with_pressure_meV_per_GPa": -5.9, "gap_slope_with_log_volume_eV": 0.06, "least_direct_gap_slope_with_log_volume_eV": 0.14, "log_moment_slope_with_log_volume": -0.02, "hydrostatic_bulk_modulus_GPa": 9.3}, "ground_state": {"method": "r²SCAN", "program": "dft", "energy_above_hull_meV_per_atom": 0, "band_gap_eV": 1.51, "band_gap_with_spin_orbit_eV": 1.5, "magnetic_order": "antiferromagnetic"}, "notes_on_the_results": {"notes": ["With 2% less and more volume (steps of 0.02 in ln V), and the shape and atoms relaxed, in the same magnetic order, the pressure changes by +0.19 and −0.18 GPa, which is a bulk modulus of 9.3 GPa. Each 1% of volume changes a by 0.03%, b by −0.13% and c by 1.11%.", "The r²SCAN gap changes by −1 meV when squeezed and by +2 meV when stretched, so dE/d ln V is 0.06 eV and dE/dP is −5.9 meV per GPa.", "The least direct gap changes by −3 meV when squeezed and by +3 meV when stretched, so its dE/d ln V is 0.14 eV and its dE/dP is −15.1 meV per GPa.", "The integral of the spin density's size, which is 0.10 μB per atom, changes by +0.05% when squeezed and by −0.05% when stretched, so d ln m/d ln V is −0.02.", "A slope of under 1 eV in the volume is within the method's error, so even its sign is unsure.", "The remaining notes are on the crystal's structure and ground state.", "Without a U, the gap in r²SCAN of a compound with moments on an open d shell can be several times too narrow."]}, "run_times": {"this_property": ["r²SCAN relaxation in a fixed cell, 6 runs (18 atoms, 128 k-points, spin-polarised): from 25 s (1 step) to 53 s (5 steps) on 16 vCPUs (AMD EPYC), summing to 3.9 min.", "r²SCAN single point with band energies, 3 runs (18 atoms, 128 k-points, bands at 52 k-points, spin-polarised): 23 to 26 s each on 16 vCPUs (AMD EPYC), summing to 73 s.", "Together these used 82 vCPU-minutes."]}}